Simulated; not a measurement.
{"formula": "FeO(OH)", "space_group": "Pnma", "property": "refractive index and optical absorption", "method": {"name": "r²SCAN+U by independent particles, moved to HSE06's gap, without excitons, local fields, phonons or spin–orbit coupling", "program": "dft", "known_error": "We have no test on magnets, and in our tests on 54 other crystals with direct gaps over 1.2 eV, it missed the refractive index measured below the gap by 3% on average."}, "notes": ["In a magnet one shift for all transitions is crude, and those within an ion's own shell, which colour many such crystals, are missing.", "The onsets share the error of HSE06's gap. In our tests on 44 magnetic insulators of 3d metals, HSE06 missed the measured gap, mostly an edge of absorption, by 0.7 eV on average, and was usually too wide.", "The remaining notes are on the crystal's structure and ground state.", "In our tests on oxides, the gap in r²SCAN with a U missed measured ones by 0.5 eV on average, and was about as often too wide as too narrow.", "r²SCAN+U can choose the wrong magnetic order, or give one to a crystal that really has none."], "structure": {"cell": {"a": 9.986, "b": 3.027, "c": 4.615}, "sites": [["Fe", "4c", 0.1464, 0.25, 0.0522], ["O", "4c", 0.3013, 0.25, 0.8001], ["O", "4c", 0.4458, 0.25, 0.3038], ["H", "4c", 0.414, 0.25, 0.1021]], "relaxed_in": "r²SCAN+U (U = 2.5 eV on Fe)", "starting_structure": "a measured one from the Crystallography Open Database"}, "values": {"refractive_index_at_long_wavelengths": 2.08, "electronic_permittivity": 4.31, "refractive_index_at_589_nm": 2.16, "refractive_index_at_589_nm_by_polarisation": {"along a": 2.15, "along b": 2.19, "along c": 2.16}, "birefringence_at_long_wavelengths": 0.035, "birefringence_at_589_nm": 0.041, "abbe_number": 16, "onset_of_direct_absorption_at_1_per_μm_eV": 3.76, "onset_above_band_gap_eV": 0.44, "onset_of_direct_absorption_at_10_per_μm_eV": 3.92, "direct_absorption_at_589_nm_per_μm": 0, "efficiency_of_an_ideal_solar_cell_0.5_μm_thick_by_direct_absorption_percent": 0.6}, "measured": ["Measured: refractive index 2.4 (goethite, at 589 nm).", "Measured: refractive index 2.39 (goethite (α), at 589 nm, single value).", "Measured: refractive index 2.393 (goethite, natural mineral).", "Measured: refractive index 2.39 (goethite (α), at 589 nm, anisotropic crystal).", "Measured: refractive index 2.41 (goethite, at 589 nm, mineral).", "Measured: size of the birefringence 0.14 (goethite, at 589 nm, gamma minus alpha).", "Measured: size of the birefringence 0.14 (goethite, at 589 nm)."], "ground_state": {"method": "r²SCAN+U", "program": "dft", "energy_above_hull_meV_per_atom": 0, "magnetic_order": "antiferromagnetic"}, "notes_on_the_results": {"notes": ["Every transition is moved up by 1.00 eV, which makes the least direct gap 3.32 eV, as in HSE06. That is also its band gap.", "The transition across r²SCAN+U's least direct gap, at Γ, is forbidden or nearly so: its Kane energy 2|p|²/m is under 0.01 eV. The first transition at that point whose mean Kane energy is 1 eV or more lies 1.80 eV higher.", "Direct absorption that is under 1 per μm, but can still matter in a thick piece, begins at the least direct gap of 3.32 eV.", "Some polarisation reaches 1 per μm at 3.73 eV, and at 3.83 eV all of them do, a spread of 0.10 eV. By axis, it is first reached at 3.73 eV along a, 3.83 eV along b and 3.83 eV along c.", "Up to 10 eV, the mean ε₂, smoothed, has peaks of 4.5 at 4.5 eV, 6.2 at 5.4 eV, 4.9 at 6.5 eV and 4.4 at 7.4 eV."]}, "run_times": {"this_property": ["HSE06 single point with band energies (16 atoms, 64 k-points, bands at 1 k-point, spin-polarised): 46 s on 16 vCPUs (AMD EPYC).", "r²SCAN+U single point with independent-particle optics, 2 runs (16 atoms, 288 k-points, spin-polarised): 52 s (1 k-point for the optics, 41 empty bands) and 3.6 min (57 empty bands) on 16 vCPUs (AMD EPYC).", "Together these used 83 vCPU-minutes."]}}